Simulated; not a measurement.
{"formula": "CaGa3(BO3)4", "space_group": "R32", "property": "Bader charges", "method": {"name": "r²SCAN, with Bader's analysis of the density", "program": "our DFT code", "known_error": "In our tests on over 100 crystals, our DFT code's and VASP's mean charges of an element differed by 0.01 e in the median, and by about 0.3 e at most, in perchlorates, where our DFT code's match a calculation with all the electrons."}, "notes": ["A Bader charge is not an oxidation state: in a salt it's usually smaller, and in an alloy it also counts how the atoms share the space.", "Our own script averages the atoms' charges, and gives any maximum of the density on a bond between two like atoms of a non-metal or metalloid to those atoms.", "Electrons between the atoms, as in an electride, count as an atom's unless the density has a maximum there.", "The remaining notes are on the crystal's structure and ground state.", "Without a U, r²SCAN can turn an insulating oxide or halide with moments into a metal.", "r²SCAN can give a metal moments that are too large, or that the real one lacks, and can choose the wrong order."], "caution": "The crystal's structure or ground state is in some doubt; see the notes after the results.", "values": {"mean_charges_e": {"Ca": 1.65, "Ga": 2.09, "B": 2.43, "O": -1.47}, "mean_basin_volumes_Å3": {"Ca": 11.7, "Ga": 6.9, "B": 1.4, "O": 13.0}}, "structure": {"cell": {"a": 9.446, "c": 7.543}, "sites": [["Ca", "3a", 0, 0, 0], ["Ga", "9d", 0.5528, 0, 0], ["B", "3b", 0, 0, 0.5], ["B", "9e", 0.4439, 0, 0.5], ["O", "9e", 0.5904, 0, 0.5], ["O", "9e", 0.8548, 0, 0.5], ["O", "18f", 0.0292, 0.2162, 0.1884]], "relaxed_in": "r²SCAN", "starting_structure": "a calculated one from the Alexandria database"}, "ground_state": {"method": "r²SCAN", "program": "our DFT code", "energy_above_hull_meV_per_atom": 62, "magnetic_order": "ferromagnetic", "kind_of_order_is_decided_in_this_method": false}, "notes_on_the_results": {"notes": ["The remaining notes are on the crystal's structure and ground state.", "The magnetic order is undecided, since a rougher run with opposed spins, which are slight within the atomic spheres, ended near or below parallel spins and wasn't followed up.", "The ground state's Fermi level lies about 0.2 eV below a gap of about 5.4 eV, with 1 hole between them for every 20 atoms. A functional without exact exchange, or a high symmetry, can spread out a carrier that the real crystal traps."]}, "run_times": {"this_property": ["Our DFT code, r²SCAN single point with Bader charges (20 atoms, 8×8×8 k-mesh, spin-polarised): 51 s on 16 vCPUs (AMD EPYC)."]}}